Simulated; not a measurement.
{"formula": "InGa2AlO6", "space_group": "C2/c", "property": "Raman spectrum", "method": {"name": "harmonic modes at Γ, from force constants, Born charges and Raman tensors by perturbation theory in r²SCAN, with Placzek's formula for a powder's areas at 532 nm and 300 K, off resonance", "program": "The DFT code, with our own scripts for the modes, their symmetries and their areas", "known_error": "In our tests on 40 insulators, half of 110 measured Raman lines were met within 1.4%, and nine in ten within 7%; the line of largest area was the one that is measured strongest in 8 of 10 crystals (whose spectra we took from memory), and no efficiency was set against a measured one."}, "notes": ["Strongest means of largest area. Widths aren't calculated, and a narrow line may stand taller.", "Only a few kinds of bond are examined in naming a mode's motion, so it may also stretch others.", "The remaining notes are on the crystal's structure and ground state.", "The gap in r²SCAN is typically 20 to 30% too narrow, by our tests."], "caution": "Some of these results are doubtful; see the notes after them.", "structure": {"cell": {"a": 9.428, "b": 8.991, "c": 5.25, "beta": 98.16}, "sites": [["In", "4e", 0, 0.0942, 0.25], ["Ga", "8f", 0.1839, 0.4078, 0.2956], ["Al", "4e", 0, 0.7224, 0.25], ["O", "8f", 0.1054, 0.2638, 0.0769], ["O", "8f", 0.1162, 0.102, 0.6391], ["O", "8f", 0.1315, 0.4135, 0.6269]], "relaxed_in": "r²SCAN", "starting_structure": "a calculated one from the Alexandria database"}, "values": {"lines_allowed_by_symmetry": 30, "strongest_line_cm-1": 622, "strongest_line_percent_of_area": 21, "strongest_line_efficiency_1e-9_per_cm_per_sr": 39, "total_efficiency_1e-9_per_cm_per_sr": 190, "lines": [{"frequency_cm-1": 81, "symmetry": "Bg", "area_percent_of_strongest": 5, "kinetic_energy_and_motion": "In 73%, Ga 18%"}, {"frequency_cm-1": 136, "symmetry": "Bg", "area_percent_of_strongest": 1, "kinetic_energy_and_motion": "Ga 64%, O 17%"}, {"frequency_cm-1": 138, "symmetry": "Ag", "area_percent_of_strongest": 4, "kinetic_energy_and_motion": "Ga 72%"}, {"frequency_cm-1": 152, "symmetry": "Ag", "area_percent_of_strongest": 6, "kinetic_energy_and_motion": "Ga 42%, In 41%, O 18%"}, {"frequency_cm-1": 177, "symmetry": "Bg", "area_percent_of_strongest": 2, "kinetic_energy_and_motion": "Ga 42%, In 39%, O 16%"}, {"frequency_cm-1": 189, "symmetry": "Ag", "area_percent_of_strongest": 1, "kinetic_energy_and_motion": "Ga 72%"}, {"frequency_cm-1": 202, "symmetry": "Bg", "area_percent_of_strongest": "<1", "kinetic_energy_and_motion": "Ga 31%, O 29%, Al 22%"}, {"frequency_cm-1": 218, "symmetry": "Bg", "area_percent_of_strongest": 3, "kinetic_energy_and_motion": "O 54%, Al 20%, Ga 17%"}, {"frequency_cm-1": 244, "symmetry": "Bg", "area_percent_of_strongest": 6, "kinetic_energy_and_motion": "Ga 47%, In 25%, O 21%"}, {"frequency_cm-1": 252, "symmetry": "Ag", "area_percent_of_strongest": 11, "kinetic_energy_and_motion": "O 42%, In 29%, Ga 29%"}, {"frequency_cm-1": 304, "symmetry": "Ag", "area_percent_of_strongest": 7, "kinetic_energy_and_motion": "O 51%, Ga 36%"}, {"frequency_cm-1": 327, "symmetry": "Ag", "area_percent_of_strongest": 32, "kinetic_energy_and_motion": "Al 51%, O 38%"}, {"frequency_cm-1": 330, "symmetry": "Bg", "area_percent_of_strongest": 7, "kinetic_energy_and_motion": "O 66%, Al 17%"}, {"frequency_cm-1": 331, "symmetry": "Bg", "area_percent_of_strongest": 5, "kinetic_energy_and_motion": "O 71%"}, {"frequency_cm-1": 391, "symmetry": "Ag", "area_percent_of_strongest": 6, "kinetic_energy_and_motion": "O 98%"}, {"frequency_cm-1": 407, "symmetry": "Bg", "area_percent_of_strongest": 2, "kinetic_energy_and_motion": "O 74%"}, {"frequency_cm-1": 415, "symmetry": "Ag", "area_percent_of_strongest": 48, "kinetic_energy_and_motion": "O 93%"}, {"frequency_cm-1": 455, "symmetry": "Ag", "area_percent_of_strongest": 61, "kinetic_energy_and_motion": "O 72%, Al 24%"}, {"frequency_cm-1": 461, "symmetry": "Bg", "area_percent_of_strongest": 1, "kinetic_energy_and_motion": "O 62%, Al 29%"}, {"frequency_cm-1": 473, "symmetry": "Bg", "area_percent_of_strongest": 1, "kinetic_energy_and_motion": "O 51%, Al 29%, Ga 15%"}, {"frequency_cm-1": 529, "symmetry": "Ag", "area_percent_of_strongest": 9, "kinetic_energy_and_motion": "O 90%"}, {"frequency_cm-1": 532, "symmetry": "Bg", "area_percent_of_strongest": 2, "kinetic_energy_and_motion": "O 76%, Al 20%; stretches Al–O"}, {"frequency_cm-1": 591, "symmetry": "Bg", "area_percent_of_strongest": "<1", "kinetic_energy_and_motion": "O 83%; stretches Ga–O and Al–O"}, {"frequency_cm-1": 617, "symmetry": "Bg", "area_percent_of_strongest": "<1", "kinetic_energy_and_motion": "O 89%; stretches Ga–O"}, {"frequency_cm-1": 622, "symmetry": "Ag", "area_percent_of_strongest": 100, "kinetic_energy_and_motion": "O 95%; stretches Ga–O and Al–O"}, {"frequency_cm-1": 633, "symmetry": "Ag", "area_percent_of_strongest": 54, "kinetic_energy_and_motion": "O 93%; stretches Ga–O"}, {"frequency_cm-1": 651, "symmetry": "Ag", "area_percent_of_strongest": 60, "kinetic_energy_and_motion": "O 90%; stretches Ga–O"}, {"frequency_cm-1": 673, "symmetry": "Bg", "area_percent_of_strongest": 14, "kinetic_energy_and_motion": "O 92%; stretches Ga–O"}, {"frequency_cm-1": 743, "symmetry": "Bg", "area_percent_of_strongest": 6, "kinetic_energy_and_motion": "O 90%; stretches Ga–O and Al–O"}, {"frequency_cm-1": 764, "symmetry": "Ag", "area_percent_of_strongest": 28, "kinetic_energy_and_motion": "O 94%; stretches Ga–O"}], "optical_modes_by_where_symmetry_allows_them": {"Raman": "14Ag + 16Bg", "infrared": "13Au + 14Bu"}, "mean_electronic_permittivity": 3.65}, "ground_state": {"method": "r²SCAN", "program": "dft", "energy_above_hull_meV_per_atom": 38, "magnetic_order": "none"}, "notes_on_the_results": {"notes": ["In the vibration at 622 cm⁻¹, with the largest move of an atom taken as 0.1 Å, the first-order changes of length include −0.04 to +0.08 Å for Ga–O (1.82 to 1.87 Å long, and changing most at 1.87), −0.10 to −0.01 Å for Al–O (1.86 to 2.05 Å long, and changing most at 1.92) and −0.01 to +0.06 Å for In–O (2.10 to 2.20 Å long, and changing most at 2.10).", "For the three strongest lines, the sites with at least 15% of the kinetic energy are: O3 (64%) and O1 (22%) in the Ag line at 622 cm⁻¹; O1 (35%), Al (24%), O2 (20%) and O3 (18%) in the Ag line at 455 cm⁻¹; O2 (52%), O1 (22%) and O3 (16%) in the Ag line at 651 cm⁻¹. An element's sites are numbered in the structure's order.", "With a least direct gap of only 2.79 eV in r²SCAN, the Raman strengths are rough, and in our test a gap of 1.2 eV gave ZnO the wrong strongest line. They grow fast as a gap narrows, so any error in the gap shows in them, and a laser of 2.33 eV that is near the real gap, or above it, gives other strengths, by resonance.", "A separate calculation of its harmonic spectrum, by frozen waves, found no imaginary mode at its own wavevectors."]}, "run_times": {"this_property": ["r²SCAN DFPT Γ-point phonons, permittivity and Born charges with their ground state (20 atoms, 64 k-points, further k-points of its own for the field's response): 2.1 min on 4 vCPUs (AMD EPYC 9R45).", "r²SCAN DFPT Raman tensors and χ⁽²⁾ with their ground state (20 atoms, 80 k-points, 175-point k-mesh for the density and further k-points of its own for the field's response): 1.9 min on 16 vCPUs (AMD EPYC).", "Together these used 40 vCPU-minutes."]}}